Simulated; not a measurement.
{"formula": "SrCaCu(PO4)2", "space_group": "P-1", "property": "magnetic ordering temperature, exchange couplings and magnons", "method": {"name": "r²SCAN+U (U = 3 eV on Cu) fit to collinear orders' energies, with a classical Monte Carlo", "program": "The DFT code and UppASD 6.0.2", "known_error": "Our tests had too few crystals with such spins to give its error."}, "notes": ["These values belong to the calculated collinear order, which may well not be the real one, and another order would have others.", "The couplings are from the energies of collinear orders, with the relaxed crystal held. 18 runs were made, in cells of up to 52 atoms. The k-meshes have 16 to 36 points.", "Without a U, this fit gave KCuF₃ five times its measured temperature, so with spins on Cu its temperatures may be far too high.", "The model leaves out anisotropy, which can hold a collinear order against a small gain.", "The Curie–Weiss temperature is much rougher than an ordering temperature, and can have the wrong sign where couplings compete.", "A coupling's neighbours are the number of such pairs that an atom of its first site has, on average.", "With the same couplings, quantum spins S would have mean-field and Curie–Weiss temperatures (S + 1)/S times as large as these classical ones.", "With a U the couplings and magnons may still be too strong. Classical spins order too low, which can hide that in the temperature.", "The remaining notes are on the crystal's structure and ground state.", "In our tests on ten oxides and oxychlorides of divalent Cu, the gap in r²SCAN with a U missed measured ones by 0.4 eV on average, and was from 1.0 too narrow to 0.4 too wide.", "r²SCAN+U can choose the wrong magnetic order, or give one to a crystal that really has none."], "caution": "Some of these results are doubtful; see the notes after them.", "structure": {"cell": {"a": 5.824, "b": 6.789, "c": 9.141, "alpha": 108.24, "beta": 103.16, "gamma": 98.28}, "sites": [["Sr", "2i", 0.2105, 0.1927, 0.4272], ["Ca", "2i", 0.519, 0.4204, 0.1678], ["Cu", "2i", 0.1482, 0.8435, 0.042], ["P", "2i", 0.1199, 0.5848, 0.2703], ["P", "2i", 0.3481, 0.0315, 0.7939], ["O", "2i", 0.0973, 0.4036, 0.1085], ["O", "2i", 0.0934, 0.457, 0.6636], ["O", "2i", 0.1515, 0.9314, 0.8567], ["O", "2i", 0.1353, 0.7968, 0.2408], ["O", "2i", 0.2358, 0.9957, 0.6185], ["O", "2i", 0.3613, 0.5799, 0.3819], ["O", "2i", 0.4364, 0.0835, 0.1865], ["O", "2i", 0.456, 0.2688, 0.8985]], "relaxed_in": "r²SCAN+U (U = 3 eV on Cu)", "starting_structure": "a calculated one from the Materials Project"}, "values": {"neel_temperature_K": null, "mean_field_temperature_K": null, "curie_weiss_temperature_K": -1.9, "model_keeps_the_order": false, "magnon_bandwidth_meV": null, "mean_spins_with_what_they_induce_μB": {"Cu": 1.0}, "chief_couplings": [{"pair": "Cu–Cu", "distance_Å": 3.09, "neighbours": 1, "spins": "opposed", "J_meV": -0.14}, {"pair": "Cu–Cu", "distance_Å": 4.49, "neighbours": 1, "spins": "opposed", "J_meV": -0.69}, {"pair": "Cu–Cu", "distance_Å": 4.67, "neighbours": 1, "spins": "opposed", "J_meV": 0.27}, {"pair": "Cu–Cu", "distance_Å": 5.82, "neighbours": 2, "spins": "parallel", "J_meV": 0.06}, {"pair": "Cu–Cu", "distance_Å": 6.62, "neighbours": 1, "spins": "opposed", "J_meV": -0.02}, {"pair": "Cu–Cu", "distance_Å": 6.79, "neighbours": 2, "spins": "parallel", "J_meV": -0.01}]}, "ground_state": {"method": "r²SCAN+U", "program": "dft", "energy_above_hull_meV_per_atom": 21, "magnetic_order": "antiferromagnetic"}, "notes_on_the_results": {"notes": ["They are fitted to E = −Σ J e·e over pairs of unit vectors, so a positive J favours parallel spins. There are 7 couplings, out to 7.9 Å, which take in those of longer bonds. Of the couplings, 1 is too small to tell from none, and taken as none. The fit misses the energies by 0.01 meV per spin, where those energies span 1.1 meV per spin. One of the orders lies 0.16 meV per spin below the calculated order.", "All of one atom's couplings add up to: Cu +0.68 meV. In such a sum each counts as positive where it favours this order. In the model, parallel spins lie 0.59 meV per spin above this order, with the structure held.", "Cooled in UppASD, the model ends in a spiral or canted state, 0.16 meV per spin below this order. That gain is 32.0% of the cooled state's energy. In that state the Cu–Cu pairs at 3.09 Å that are opposed in this order have a mean cosine of +0.08, and the Cu–Cu pairs at 4.67 Å that are opposed in this order have a mean cosine of +0.90.", "In a classical Monte Carlo (UppASD) the cooled state orders at 0.48 K, against 3.9 K in mean field. Since that state isn't the collinear order that was calculated, neither of its temperatures is given as a value. In one direction its order has next to no stiffness, since its layers or chains are hardly coupled or since couplings cancel, and a lone layer or chain of such spins never quite orders. So the Monte Carlo's figure is only an estimate: the temperature at which the order spreads across the finite sample that was simulated, or across one of its layers. Whether and where the real crystal orders would depend on its anisotropy and on quantum fluctuations, which are left out."]}, "run_times": {"this_property": ["r²SCAN+U single point, 18 runs (spin-polarised): from 18 s (26 atoms, 36 k-points) to 47 s (52 atoms, 24 k-points) on 16 vCPUs (AMD EPYC), summing to 10 min.", "UppASD, classical Heisenberg Monte Carlo temperature scan with the model's ground state (2 spins and 8 couplings per cell, supercells of some thousands of spins): 43 s on 16 vCPUs (Intel Xeon).", "Together these used 2.8 vCPU-hours."]}}